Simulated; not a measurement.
{"formula": "Rb3Mg2NpSe6", "space_group": "C2/m", "property": "band gap", "method": {"name": "HSE06, without phonons or spin–orbit coupling", "program": "dft", "known_error": "We have no test on such magnets, and in our tests on four magnetic dioxides of actinides HSE06 missed the measured gap by 0.3 eV on average."}, "notes": ["Whether the gap is direct is judged in the zone of the magnetic cell, which is twice as large as the crystal's primitive cell and folds its bands.", "Spin–orbit coupling, which is left out, splits a partly filled f shell, and may change this gap markedly.", "The remaining notes are on the crystal's structure and ground state.", "A partly filled 5f shell has several states in r²SCAN, and a calculation can end in one that is up to 0.1 eV per atom above the lowest, with another gap and another ranking of the magnetic orders.", "The ground state's moments on neptunium are the spins alone, without the orbital moments that spin–orbit coupling brings. The real moments on neptunium, and their order, may be quite different, or they may vanish.", "r²SCAN puts the filled 5f levels of neptunium too high and the empty ones too low, so the real gap may be much wider than r²SCAN's.", "r²SCAN+rVV10 can choose the wrong magnetic order, or give one to a crystal that really has none."], "values": {"band_gap_eV": 1.28, "gap_type": "indirect", "least_direct_gap_eV": 1.43, "band_gap_with_spin_orbit_eV": null}, "structure": {"cell": {"a": 7.021, "b": 12.165, "c": 8.244, "beta": 106.45}, "sites": [["Rb", "2a", 0, 0, 0], ["Rb", "4g", 0, 0.3309, 0], ["Mg", "4h", 0, 0.1663, 0.5], ["Np", "2d", 0, 0.5, 0.5], ["Se", "4i", 0.2329, 0, 0.6918], ["Se", "8j", 0.2293, 0.3344, 0.6905]], "relaxed_in": "r²SCAN+rVV10", "starting_structure": "a calculated one from the Alexandria database"}, "ground_state": {"method": "r²SCAN+rVV10", "program": "dft", "energy_above_hull_meV_per_atom": 58, "band_gap_eV": 0.76, "band_gap_with_spin_orbit_eV": 0.72, "magnetic_order": "antiferromagnetic"}, "notes_on_the_results": {"notes": ["HSE06 with spin–orbit coupling isn't set up here for magnets. The change that the coupling makes in r²SCAN+rVV10 would leave a gap of 1.24 eV, but what it does to this partly filled shell there needn't hold in HSE06."]}, "run_times": {"this_property": ["HSE06 single point with band energies, 2 runs (24 atoms, 12 k-points, bands at 5 k-points, spin-polarised): 16 min each on 32 vCPUs (Intel Xeon).", "PBEsol+U single point, 4 runs (24 atoms, 4 k-points, spin-polarised): 38 to 80 s each on 4 vCPUs (Intel Xeon), summing to 4.4 min.", "PBEsol+U search for the lowest filling of the orbitals (24 atoms, 4 k-points, spin-polarised, light settings): 41 s on 4 vCPUs (Intel Xeon).", "Together these used 17 vCPU-hours."]}}